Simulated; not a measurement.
{"formula": "Ca2Ni4IrSb3", "space_group": "P-4m2", "property": "plasma frequency and Fermi velocity", "method": {"name": "r²SCAN", "program": "The DFT code and BoltzTraP2 26.3.1", "known_error": "In our tests on 28 metals, its plasma frequencies missed the measured ones by 13% in the median and were mostly too high, most of all in the magnets Fe and FeSn, at 1.7 and 2.6 times the measured."}, "notes": ["BoltzTraP2 interpolated the bands from 276 irreducible k-points. The sums over the Fermi surface are at 300 K, without spin–orbit coupling. The plasma frequency is Drude's, unscreened. All electrons are taken to have one mean free path λ, which isn't calculated. Correlations that make electrons heavier are left out.", "These are the figures of the magnetic order that is given, and can change much with that order.", "The remaining notes are on the crystal's structure and ground state.", "The magnetic orders were compared without spin–orbit coupling, which is strong on Ir, and can change which is lowest."], "caution": "The crystal's structure or ground state is in some doubt; see the notes after the results.", "values": {"plasma_frequency_eV": 3.64, "rms_fermi_velocity_1e5_m_per_s": 3.57, "resistivity_times_mean_free_path_1e-16_ohm_m2": 14.8, "lowest_plasma_frequency_eV": 2.03, "highest_plasma_frequency_eV": 4.22, "resistivity_times_mean_free_path_along_best_axis_1e-16_ohm_m2": 11.1, "resistivity_times_mean_free_path_along_worst_axis_1e-16_ohm_m2": 43.9, "spin_polarisation_of_current_percent": 27}, "structure": {"cell": {"a": 4.22, "c": 10.377}, "sites": [["Ca", "2g", 0, 0.5, 0.2525], ["Ni", "1a", 0, 0, 0], ["Ni", "1b", 0.5, 0.5, 0], ["Ni", "2g", 0, 0.5, 0.6279], ["Ir", "1c", 0.5, 0.5, 0.5], ["Sb", "1d", 0, 0, 0.5], ["Sb", "2g", 0, 0.5, 0.8683]], "relaxed_in": "r²SCAN", "starting_structure": "a calculated one from the Alexandria database"}, "ground_state": {"method": "r²SCAN", "program": "dft", "energy_above_hull_meV_per_atom": 80, "magnetic_order": "ferromagnetic", "kind_of_order_is_decided_in_this_method": false}, "notes_on_the_results": {"notes": ["The plasma frequency is 4.22 eV in the ab plane and 2.03 along c, with a root mean square of 3.64.", "The resistivity times λ is 11.1 × 10⁻¹⁶ Ω m² in the ab plane and 43.9 along c, with a harmonic mean of 14.8.", "The mean plasma frequency is 2.90 eV for the majority spin and 2.20 eV for the minority spin, which add in squares. In these sums the two spins have 0.29 and 0.44 states per eV and atom, with root-mean-square velocities of 4.50 and 2.78 × 10⁵ m/s. With one relaxation time, the current's spin polarisation is 27%, in favour of the majority spin.", "The remaining notes are on the crystal's structure and ground state.", "The magnetic order is undecided, since the lowest states are too close to rank with confidence. DFT often gives a metal weak moments that the real one lacks, so this one's may not be real."]}, "run_times": {"this_property": ["r²SCAN single point with band energies, 5 runs (10 atoms, 576 k-points, spin-polarised): from 25 s (bands at 50 k-points) to 2.1 min (bands at 276 k-points) on 16 vCPUs (Intel Xeon), summing to 6.8 min.", "BoltzTraP2, band interpolation and Boltzmann transport, 3 runs (10 atoms, 15 bands): from 5 s (50 irreducible k-points) to 6 s (276 irreducible k-points) on 4 vCPUs (AMD EPYC), summing to 16 s.", "Together these used 1.8 vCPU-hours."]}}